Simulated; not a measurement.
{"formula": "Sr3TeO6", "space_group": "R-3", "property": "refractive index and optical absorption", "method": {"name": "r²SCAN by independent particles, moved to HSE06's gap, without excitons, local fields, phonons or spin–orbit coupling", "program": "dft", "known_error": "In our tests on 54 crystals with direct gaps over 1.2 eV, it missed the refractive index measured below the gap by 3% on average, while Abbe numbers were about a quarter too high, and absorption near the edge was often only half the measured."}, "notes": ["If p, d or f levels of Te form a band edge, spin–orbit coupling mixes them, which can brighten a weak or forbidden transition, though not one that parity forbids.", "The remaining notes are on the crystal's structure and ground state.", "The gap in r²SCAN is typically 20 to 30% too narrow, by our tests."], "caution": "The crystal's structure or ground state is in some doubt; see the notes after the results.", "values": {"refractive_index_at_long_wavelengths": 1.81, "electronic_permittivity": 3.27, "refractive_index_at_589_nm": 1.83, "refractive_index_at_589_nm_by_polarisation": {"across c": 1.84, "along c": 1.82}, "birefringence_at_long_wavelengths": 0.017, "birefringence_at_589_nm": 0.017, "abbe_number": 50, "onset_of_direct_absorption_at_1_per_μm_eV": 5.85, "onset_above_band_gap_eV": 0.7, "onset_of_direct_absorption_at_10_per_μm_eV": 6.2, "direct_absorption_at_589_nm_per_μm": 0, "efficiency_of_an_ideal_solar_cell_0.5_μm_thick_by_direct_absorption_percent": 0.0}, "structure": {"cell": {"a": 6.047, "c": 14.208}, "sites": [["Sr", "3a", 0, 0, 0], ["Sr", "6c", 0, 0, 0.2613], ["Te", "3b", 0, 0, 0.5], ["O", "18f", 0.0506, 0.4372, 0.2457]], "relaxed_in": "r²SCAN", "starting_structure": "a calculated one from the Materials Project"}, "ground_state": {"method": "r²SCAN", "program": "dft", "energy_above_hull_meV_per_atom": 20, "magnetic_order": "none"}, "notes_on_the_results": {"notes": ["Every transition is moved up by 1.08 eV, which makes the least direct gap 5.53 eV, as in HSE06. The band gap in HSE06 is 5.15 eV, and without phonons nothing is absorbed between the two.", "The transition across r²SCAN's least direct gap, at Γ, is forbidden or nearly so: its Kane energy 2|p|²/m is under 0.01 eV. The first transition at that point whose mean Kane energy is 1 eV or more lies 0.35 eV higher.", "Direct absorption that is under 1 per μm, but can still matter in a thick piece, begins at the least direct gap of 5.53 eV.", "The polarisations' onsets lie close together: their spread, from where one reaches 1 per μm to where all do, is 0.05 eV.", "Up to 13 eV, the mean ε₂, smoothed by 0.1 eV, has peaks of 2.1 at 7.0 eV, 4.8 at 9.2 eV and 5.9 at 10.5 eV.", "The onsets share the error of HSE06's gap. In our tests on crystals other than halides to which it gave 4 to 6 eV, HSE06 missed 14 measured band gaps by 0.4 eV on average, nearly always too narrow, and 28 edges of absorption by as much, either way.", "The remaining notes are on the crystal's structure and ground state.", "The crystal's relaxation began in space group R3 with 10 atoms in the primitive cell, and ended within 0.03 Å of the higher symmetry of space group R-3.", "The crystal lies 20 meV per atom above another structure of this formula, a measured one (COD 8104520) in space group P-1."]}, "run_times": {"this_property": ["HSE06 single point with band energies (10 atoms, 50 k-points, bands at 3 k-points): 11 s on 16 vCPUs (AMD EPYC).", "r²SCAN single point with independent-particle optics (10 atoms, 5×5×5 k-mesh, 88 bands, k·p interpolation between the k-points): 37 s on 4 vCPUs (Intel Xeon).", "r²SCAN single point with independent-particle optics (10 atoms, 5×5×5 k-mesh, 1 k-point for the optics, 34 empty bands): 20 s on 4 vCPUs (Intel Xeon).", "Together these used 6.7 vCPU-minutes."]}}